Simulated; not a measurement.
{"material": "amorphous Sb₅₃Te₂₂S₁₈Se₇", "family": "selector and phase-change alloys", "design": {"base": "Sb", "second": "Te", "second_percent": 22, "third": "S", "third_percent": 18, "fourth": "Se", "fourth_percent": 7}, "nominal_atomic_percent": {"S": 18.0, "Sb": 53.0, "Se": 7.0, "Te": 22.0}, "method": "One cell of this glass, which learned potentials quenched from the melt and DFT then relaxed. One cell's values scatter about the glass's. The melts were cooled under a load, which was chosen to bring six trial glasses near their measured densities. So fast a quench leaves more disorder than a real glass has, and the composition may really crystallise or unmix. VASP then calculated the cells in r²SCAN+rVV10 at one k-point, without spin. A cell counts as relaxed if no force is over 0.15 eV/Å. A learned potential proposes how the ions follow a strain or a field, and directions in which it slides are pinned. That can leave one cell's modulus a fifth too high. The moduli are Voigt's averages, an upper bound. Neighbours are counted within 0.4 Å of the sum of their covalent radii but not across four-membered rings, and their means are over the atoms. The mean bond length averages each kind of bond's median. The formation energy is from the elements' crystals and molecules, whose runs had their own cutoff and k-meshes, with no correction. The electrons' responses are plain r²SCAN's. The spectrum is of independent electrons on a finer mesh, with the empty bands raised by HSE06's shift. Tauc's line is fitted where α is 100,000 to 400,000 per cm. The index is at 1550 nm, from that spectrum alone. The index leaves out the defects' absorption, below the Tauc gap or under 0.25 eV in r²SCAN. A nearly gapless cell's index can be a fifth from the others'.", "check_against_measurements": {"summary": "Against measurements on chalcogenide films and glasses, this method's mean error, and its root-mean-square error in a change, were: density 3% low and 4% (32 cases, and 1 with no value); Young's modulus 14% low and 20% (32 cases); index 7% high and 11% (18 cases); dielectric constant κ 4% high and 24% (8 cases, and 2 with no value); Tauc gap 22% low and 29% (27 cases). Over amorphous materials of all sorts, they were 1% high and 2% for 50 bond lengths, and 1% high and 13% for 53 coordination numbers. Between like materials the Tauc gap did no better than predicting no change. There were too few cases to judge dielectric constant κ. No formation energy or thermal conductivity was compared.", "properties": {"density": {"bar": "met", "least_change_taken_as_resolved": "10%"}, "Young's modulus": {"bar": "missed, with an error in a change of 20%, against a bar of 13% and 44% for predicting no change", "least_change_taken_as_resolved": "22%"}, "refractive index": {"bar": "missed, with an error in a change of 11%, against a bar of 3.5% and 22% for predicting no change", "least_change_taken_as_resolved": "13%"}, "mean bond length": {"bar": "missed, with an error in a change of 2.7% among films, against a bar of 2% and 22% for predicting no change", "least_change_taken_as_resolved": "4%"}, "mean coordination number": {"bar": "missed, with an error in a change of 13% (15% among films), against a bar of 10% and 69% for predicting no change", "least_change_taken_as_resolved": "17%"}}, "failed": {"Tauc gap, between like materials": "an error in a change of 29%, against a bar of 9% and 24% for predicting no change"}}, "atoms_in_the_cell": {"S": 18, "Sb": 54, "Se": 7, "Te": 22}, "density_g_per_cm3": 5.449, "youngs_modulus_gpa": 24.716, "mean_coordination": 2.574, "mean_bond_length_angstrom": 2.747, "formation_energy_ev_per_atom": -0.049, "refractive_index": 4.276, "tauc_gap_ev": 0.919, "bulk_modulus_gpa": 18.162, "shear_modulus_gpa": 9.706, "hse06_gap_between_levels_at_gamma_ev": 1.119, "failures": ["It gave no response to a field. The electrons didn't reach self-consistency."], "structure_from_the_learned_potential": {"cubic_cell_side_angstrom": 14.552, "positions_angstrom": {"S": [[3.138, 0.29, 8.135], [12.437, 2.316, 7.71], [4.726, 0.05, 11.1], [9.235, 13.907, 14.269], [1.087, 6.698, 1.376], [3.491, 0.57, 0.189], [2.724, 9.33, 10.418], [9.912, 10.276, 3.832], [14.327, 11.367, 12.675], [0.062, 0.155, 5.954], [2.924, 13.747, 4.619], [9.02, 2.578, 13.23], [4.21, 5.643, 2.381], [3.482, 7.1, 13.682], [6.69, 10.624, 6.145], [1.875, 11.582, 7.563], [3.438, 3.862, 7.718], [8.608, 7.05, 10.73]], "Sb": [[6.593, 4.273, 5.291], [14.414, 8.846, 1.263], [8.687, 12.028, 6.463], [4.665, 6.867, 11.455], [12.737, 4.583, 6.454], [5.514, 0.31, 13.395], [4.108, 5.566, 6.096], [14.019, 5.029, 2.402], [3.573, 9.299, 8.087], [12.153, 6.697, 8.597], [12.642, 10.388, 6.509], [13.799, 9.078, 8.788], [6.954, 8.329, 5.248], [8.281, 5.187, 7.512], [10.108, 3.976, 5.549], [10.687, 12.342, 12.857], [1.875, 13.52, 13.738], [0.099, 0.771, 2.529], [14.406, 14.032, 9.877], [9.283, 7.765, 0.552], [6.634, 4.731, 12.066], [3.273, 1.898, 6.23], [13.018, 11.937, 0.143], [1.579, 5.626, 13.135], [4.755, 0.291, 3.27], [12.149, 0.168, 5.721], [1.348, 8.656, 4.625], [3.877, 12.891, 6.721], [8.59, 13.055, 10.602], [0.553, 11.362, 5.416], [7.956, 9.352, 2.625], [3.754, 2.361, 10.678], [10.097, 6.537, 4.207], [9.207, 1.773, 10.316], [10.142, 4.777, 13.059], [1.429, 9.619, 13.461], [9.291, 2.245, 2.566], [11.017, 7.416, 11.251], [14.298, 7.667, 12.161], [7.195, 8.898, 9.94], [3.253, 3.476, 3.036], [6.091, 1.361, 5.669], [10.608, 1.323, 0.103], [11.654, 10.126, 10.674], [0.257, 1.593, 7.939], [12.995, 3.164, 10.698], [9.339, 10.704, 9.115], [4.157, 10.591, 1.829], [7.095, 13.834, 8.105], [13.823, 0.144, 14.399], [3.312, 11.776, 10.784], [10.212, 12.305, 2.458], [7.224, 10.949, 12.051], [6.662, 5.287, 2.265]], "Se": [[5.359, 11.398, 9.266], [10.491, 4.074, 10.172], [14.136, 5.314, 9.6], [4.771, 3.095, 13.046], [12.611, 7.961, 14.158], [2.669, 5.435, 10.653], [8.913, 10.544, 13.989]], "Te": [[1.274, 3.02, 0.997], [3.957, 9.775, 4.61], [8.82, 14.206, 4.053], [6.602, 7.234, 14.523], [6.774, 3.208, 9.6], [1.419, 7.498, 7.214], [9.242, 1.09, 7.569], [10.122, 5.082, 1.506], [12.14, 12.709, 8.062], [9.401, 7.921, 6.759], [6.583, 2.55, 1.522], [11.991, 0.169, 11.199], [5.457, 6.951, 8.232], [12.824, 3.995, 13.423], [12.835, 7.129, 4.42], [1.139, 4.508, 4.642], [1.196, 1.576, 11.693], [4.748, 11.734, 13.309], [6.186, 12.479, 2.433], [12.426, 2.29, 3.451], [1.751, 12.087, 1.715], [12.78, 12.749, 3.607]]}}, "structure_relaxed_by_dft": {"cubic_cell_side_angstrom": 14.742, "positions_angstrom": {"S": [[3.187, 0.25, 8.093], [12.642, 2.335, 7.678], [4.778, 0.09, 11.175], [9.313, 14.184, 14.303], [1.327, 6.56, 1.36], [3.391, 0.433, 0.057], [2.883, 9.547, 10.496], [10.486, 10.395, 3.613], [14.423, 11.229, 12.897], [14.715, 0.127, 6.065], [2.664, 13.825, 4.624], [9.128, 2.858, 13.605], [4.392, 5.548, 2.426], [3.388, 7.054, 13.883], [6.824, 11.043, 5.953], [1.877, 11.739, 7.637], [4.091, 3.747, 7.813], [8.591, 7.428, 11.134]], "Sb": [[6.96, 4.388, 5.386], [0.064, 8.653, 1.277], [8.868, 12.29, 6.532], [4.653, 6.924, 11.739], [13.239, 5.539, 6.423], [5.419, 14.608, 13.523], [4.48, 5.665, 6.289], [14.455, 4.913, 2.424], [3.727, 9.412, 8.167], [12.261, 6.92, 8.79], [12.805, 10.548, 6.701], [13.898, 9.29, 9.051], [7.201, 8.732, 5.124], [8.779, 5.584, 7.342], [10.73, 4.311, 5.623], [10.848, 12.848, 12.662], [1.675, 13.94, 13.533], [0.055, 0.482, 2.614], [14.353, 14.017, 9.879], [8.793, 7.863, 0.618], [6.452, 4.829, 12.727], [3.585, 1.878, 6.279], [13.705, 11.816, 0.429], [1.6, 5.471, 13.243], [4.514, 14.656, 3.257], [12.271, 0.493, 5.88], [1.35, 8.658, 4.858], [3.842, 13.011, 6.669], [8.4, 13.01, 11.182], [0.534, 11.403, 5.54], [8.271, 9.892, 2.594], [3.78, 2.418, 10.955], [10.295, 6.584, 3.878], [9.112, 2.049, 10.612], [10.426, 4.955, 13.577], [1.449, 9.479, 13.529], [9.4, 1.963, 2.824], [10.819, 8.088, 11.927], [14.445, 7.507, 12.361], [7.086, 9.326, 10.667], [3.37, 3.415, 3.146], [6.267, 0.957, 5.417], [10.637, 1.381, 0.203], [11.617, 10.513, 10.536], [0.199, 1.546, 8.059], [13.015, 3.287, 10.732], [9.078, 10.934, 9.279], [3.779, 10.322, 1.718], [7.181, 14.313, 7.855], [13.84, 14.682, 14.68], [3.329, 12.039, 10.681], [10.658, 12.431, 2.245], [7.466, 10.916, 13.122], [6.817, 5.177, 2.546]], "Se": [[5.362, 11.762, 9.164], [10.593, 4.229, 10.386], [14.198, 5.36, 9.618], [4.619, 3.098, 13.368], [12.908, 7.738, 14.487], [2.712, 5.463, 10.786], [9.976, 9.737, 13.857]], "Te": [[1.426, 2.912, 1.112], [3.93, 9.861, 4.547], [8.695, 13.947, 3.657], [6.126, 8.397, 0.126], [6.887, 3.792, 10.151], [1.52, 7.591, 7.452], [9.142, 1.62, 7.754], [10.693, 4.656, 1.716], [12.228, 12.939, 8.126], [9.585, 8.248, 6.598], [6.739, 2.471, 1.769], [11.968, 0.268, 11.1], [5.628, 7.146, 8.434], [13.037, 3.844, 13.551], [13.008, 7.408, 4.204], [1.311, 4.551, 4.76], [1.163, 1.578, 11.818], [4.604, 11.793, 13.234], [5.766, 12.31, 2.182], [12.684, 2.203, 3.433], [1.594, 12.292, 1.533], [13.006, 12.972, 3.755]]}}, "run_times": ["melt and quench on a learned NEP in LAMMPS, and an anneal on PET-MAD-S 1.6, 6 runs (99 to 101 atoms): 664 to 1,846 s each on 4 vCPUs (AMD EPYC, Intel Xeon).", "r²SCAN+rVV10 relaxation in VASP, 6 runs (99 to 101 atoms): 643 to 1,749 s each on 16 vCPUs (AMD EPYC, Intel Xeon).", "r²SCAN response to a field in VASP (99 atoms): 3,632 s on 16 vCPUs (Intel Xeon).", "r²SCAN+rVV10 elastic constants in VASP, 5 runs (99 to 101 atoms): 957 to 1,307 s each on 16 vCPUs (AMD EPYC, Intel Xeon).", "HSE06 levels in VASP, 4 runs (99 to 101 atoms): 168 to 288 s each on 16 vCPUs (AMD EPYC, Intel Xeon).", "r²SCAN optical spectrum in VASP, 4 runs (99 to 101 atoms): 414 to 1,133 s each on 16 vCPUs (AMD EPYC, Intel Xeon).", "r²SCAN response to a field in VASP, with no result, 3 runs: 72 to 8,161 s each on 16 vCPUs (AMD EPYC, Intel Xeon).", "r²SCAN+rVV10 elastic constants in VASP, with no result: 223 s on 16 vCPUs (Intel Xeon)."]}